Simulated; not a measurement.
{"formula": "TlHgAuS2", "space_group": "P2/c", "property": "effective masses", "method": {"name": "r²SCAN+rVV10 without spin–orbit coupling or phonons, as the bare bands' conductivity masses, averaged over each edge's carriers at 300 K", "program": "The DFT code and BoltzTraP2 26.3.1", "known_error": "Without spin–orbit coupling, masses in compounds of Tl, Pb, Bi, Po or At can be far off, and in our tests on two lead chalcogenides were about four times the measured ones or more."}, "notes": ["A carrier's mass is the harmonic mean over directions.", "The distance to the next band is the least at one k-point, among the states within 0.1 eV of the edge.", "Spin–orbit coupling on its heavy atoms can change the masses markedly.", "Coordinates of k are in the reciprocal axes of the conventional cell.", "The remaining notes are on the crystal's structure and ground state.", "Without spin–orbit coupling, a narrow gap in r²SCAN+rVV10 of a compound of Sb, Te, Hg or Tl can be too wide as well as too narrow.", "With spin–orbit coupling a gap in r²SCAN+rVV10 is usually too narrow, so it needn't be nearer the real one than the gap without."], "caution": "The crystal's structure or ground state is in some doubt; see the notes after the results.", "structure": {"cell": {"a": 6.13, "b": 5.783, "c": 7.38, "beta": 106.09}, "sites": [["Tl", "2e", 0, 0.3345, 0.25], ["Hg", "2f", 0.5, 0.9605, 0.25], ["Au", "2b", 0.5, 0.5, 0], ["S", "4g", 0.2491, 0.1921, 0.954]], "relaxed_in": "r²SCAN+rVV10", "starting_structure": "a calculated one from the Alexandria database"}, "values": {"electron_mass_mₑ": 0.33, "electron_masses_by_direction_mₑ": {"at 6° from [101]": 0.29, "at 5° from [10−1]": 0.35, "along b": 0.38}, "electron_density_of_states_mass_mₑ": 0.33, "effective_density_of_conduction_states_at_300_K_per_cm3": 4.7e+18, "conduction_bottom_at": "Γ", "distance_to_the_next_conduction_band_eV": 1.12, "hole_mass_mₑ": 0.83, "hole_masses_by_direction_mₑ": {"along b": 0.48, "at 6° from [10−1]": 0.79, "at 17° from [101]": 3.5}, "hole_density_of_states_mass_mₑ": 1.2, "effective_density_of_valence_states_at_300_K_per_cm3": 3.5e+19, "valence_top_at": "zone-boundary point k = (0, 0.5, 0)", "distance_to_the_next_valence_band_eV": 0.49}, "ground_state": {"method": "r²SCAN+rVV10", "program": "dft", "energy_above_hull_meV_per_atom": 63, "magnetic_order": "none"}, "notes_on_the_results": {"notes": ["The remaining notes are on the crystal's structure and ground state.", "The crystal's relaxation moved far from the starting structure."]}, "run_times": {"this_property": ["r²SCAN+rVV10 single point with band energies, 6 runs (10 atoms, 90 k-points): from 13 s (bands at 63 k-points) to 24 s (bands at 320 k-points) on 16 vCPUs (Intel Xeon), summing to 1.7 min.", "BoltzTraP2, band interpolation and Boltzmann transport (10 atoms, 2 bands, 721 irreducible k-points): 22 s on 4 vCPUs (AMD EPYC).", "Together these used 28 vCPU-minutes."]}}